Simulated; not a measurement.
{"formula": "Cs3Sr2CaF9", "space_group": "P-3m1", "property": "orbital make-up of the electronic states", "method": {"name": "r²SCAN, with Löwdin's projections of the states", "program": "our DFT code", "known_error": "In our tests on 61 crystals, our DFT code and VASP agreed within 0.05 eV on a centre and 1 point on a share nine times in ten, but another choice of orbitals often changes a share by 10 to 60% of itself, and typically moves a centre by 0.1 eV, or by 0.3 for an early metal's d and 0.7 for a metal's p."}, "notes": ["Our DFT code projects the states on free atoms' orbitals, made orthogonal by Löwdin's method, and our own script averages over energy, so counts and shares are approximate.", "A shell's centre is the mean energy of the middle 80% of its filled states, over all its element's atoms, and its marks are the means around their 10% and 90% points. Its count includes its share of the bonds, so a formally empty shell has one too.", "What a shell has below the lowest energy that is counted, as in the 2s bands of N, O and F, is left out, so its count can be short.", "Energies are from the valence-band top, and states are counted down to −12 eV, or −17 for Cs 5p. A shell may have gaps between its marks, so its centre is a mean and needn't be a level. Weight in a distant band can pull a mark far out, and the centre too.", "The shares of the highest filled and the lowest empty state are means over any states that are degenerate with them. Those within 0.3 eV can differ, since a flatter band nearby can outweigh that state.", "The empty d shells of Sr and Ca are projected on for the shares, and not for the counts.", "The empty d shell of Cs isn't projected on, so the other atoms' shares take in part of that weight.", "The d shells of Sr and Ca are wide enough to take in part of the neighbours' states, so their weight in the filled states can be too high.", "These states are calculated without spin–orbit coupling, which would split Cs 5p.", "The remaining notes are on the crystal's structure and ground state.", "The gap of a halide in r²SCAN is typically 25 to 35% too narrow, by our tests."], "caution": "Some of these results are doubtful; see the notes after them.", "values": {"filled_shells": {"Cs 5p": {"electrons_per_atom": 5.9, "centre_eV": -4.65, "lower_mark_eV": -4.8, "upper_mark_eV": -4.3}, "F 2p": {"electrons_per_atom": 5.8, "centre_eV": -0.49, "lower_mark_eV": -1.1, "upper_mark_eV": -0.1}}, "shares_within_0.3_eV_of_the_valence_band_top_percent": {"F 2p": 97, "the rest": 2}, "shares_within_0.3_eV_of_the_conduction_band_bottom_percent": {"F 2p": 1, "the rest": 99}, "shares_of_the_highest_filled_state_percent": {"F 2p": 100}, "shares_of_the_lowest_empty_state_percent": {"the rest": 100}}, "structure": {"cell": {"a": 6.612, "c": 8.107}, "sites": [["Cs", "1a", 0, 0, 0], ["Cs", "2d", "1/3", "2/3", 0.3339], ["Sr", "2d", "1/3", "2/3", 0.8253], ["Ca", "1b", 0, 0, 0.5], ["F", "3e", 0.5, 0, 0], ["F", "6i", 0.1609, 0.8391, 0.6589]], "relaxed_in": "r²SCAN", "starting_structure": "a calculated one from the Alexandria database"}, "ground_state": {"method": "r²SCAN", "program": "our DFT code", "energy_above_hull_meV_per_atom": 13, "magnetic_order": "none"}, "notes_on_the_results": {"notes": ["The highest energy at which Cs 5p holds most of the states is −4.40 eV, and the next band begins 3.05 eV above that.", "The rest of the states lies in shells that aren't named, such as most elements' outer s, or in no orbital, as between the atoms. At the conduction-band bottom it is so large that the named shells are a poor description. Most metals' empty p shells aren't projected on, so their neighbours' counts and shares take in part of that weight."]}, "run_times": {"this_property": ["Our DFT code, r²SCAN single point with density of states, 2 runs (15 atoms, 75 k-points, 700-point k-mesh for the density of states): 24 to 35 s each on 16 vCPUs (Intel Xeon).", "Of these, the runs added for the analysis of the shells (methods run: r²SCAN) used 9.3 vCPU-minutes.", "Of these, the runs added for the analysis of the band edges (methods run: r²SCAN) used 6.4 vCPU-minutes.", "A calculation may also rest on runs that weren't added for it."]}}